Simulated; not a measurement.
{"formula": "Sc(NH3)2Br3", "space_group": "P-1", "property": "spin–orbit splittings at the band edges", "method": {"name": "r²SCAN with spin–orbit coupling", "program": "dft", "known_error": "In our tests on 11 semiconductors with no atom heavier than tellurium, r²SCAN's split-off energies were typically 5% under the measured ones (in Carrier and Wei, arXiv:cond-mat/0403409), while its gaps are usually too narrow, and its spin splittings have had only one test against measurement (Sakano et al., arXiv:1205.3005)."}, "notes": ["The bands, and so the gap, were made self-consistent with spin–orbit coupling, with no atom moved.", "The crystal has an inversion, which with time reversal keeps every level twofold, so no band's spins are split.", "Coordinates of k are in the reciprocal axes of the conventional cell.", "The remaining notes are on the crystal's structure and ground state.", "In a crystal of molecules, the gap in r²SCAN+rVV10 was typically 35 to 45% narrower than by G₀W₀ in our tests."], "structure": {"cell": {"a": 7.177, "b": 9.963, "c": 11.176, "alpha": 105.51, "beta": 90.87, "gamma": 109.56}, "sites": [["Sc", "2i", 0.1678, 0.2914, 0.195], ["Sc", "2i", 0.3164, 0.7251, 0.3045], ["N", "2i", 0.1856, 0.3089, 0.4031], ["N", "2i", 0.1912, 0.318, -0.001], ["N", "2i", 0.3714, 0.1578, 0.1665], ["N", "2i", 0.3786, 0.0999, 0.6474], ["H", "2i", 0.2077, 0.4152, 0.4558], ["H", "2i", 0.0646, 0.253, 0.94], ["H", "2i", 0.2139, 0.4252, 1], ["H", "2i", 0.0586, 0.2428, 0.4273], ["H", "2i", 0.2966, 0.0462, 0.1475], ["H", "2i", 0.2707, 0.139, 0.6833], ["H", "2i", 0.3009, 0.2832, 0.4333], ["H", "2i", 0.3065, 0.2928, 0.9583], ["H", "2i", 0.3339, 0.0545, 0.5537], ["H", "2i", 0.366, 0.0125, 0.6817], ["H", "2i", 0.4554, 0.1715, 0.0947], ["H", "2i", 0.4706, 0.1876, 0.2438], ["Br", "2i", 0.0176, 0.5134, 0.7582], ["Br", "2i", 0.1271, 0.9102, 0.3454], ["Br", "2i", 0.1503, 0.9327, 0.8658], ["Br", "2i", 0.3287, 0.7197, 0.5387], ["Br", "2i", 0.34, 0.731, 0.0733], ["Br", "2i", 0.4889, 0.4726, 0.741]], "relaxed_in": "r²SCAN+rVV10", "starting_structure": "a measured one from the Crystallography Open Database"}, "values": {"r²SCAN_gap_without_the_coupling_eV": 3.6, "r²SCAN_gap_with_the_coupling_eV": 3.57, "valence_top_at": "near k = (0.08, 0.33, 0.21)", "conduction_bottom_at": "zone-boundary point k = (0, 0.5, 0)", "valence_spin_splitting_meV": 0, "valence_spin_splitting_coefficient_α_eV_Å": 0, "conduction_spin_splitting_meV": 0, "conduction_spin_splitting_coefficient_α_eV_Å": 0}, "ground_state": {"method": "r²SCAN+rVV10", "program": "dft", "energy_above_hull_meV_per_atom": 0, "magnetic_order": "none"}, "notes_on_the_results": {"notes": ["Without the coupling, neither edge is a threefold level that lies clear of the other bands, so no split-off energy is given."]}, "run_times": {"this_property": ["r²SCAN single point, 2 runs (48 atoms): 11 s (18 k-points) and 14 s (64 k-points) on 16 vCPUs.", "r²SCAN single point with band energies, 3 runs (48 atoms, 18 k-points): from 12 s (bands at 15 k-points) to 44 s (bands at 65 k-points) on 16 vCPUs, summing to 73 s.", "r²SCAN+SOC single point with band energies (48 atoms, 18 k-points, with a search for the band edges over many further k-points): 17 s on 16 vCPUs (AMD EPYC).", "Together these used 31 vCPU-minutes."]}}